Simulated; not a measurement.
{"formula": "K2NaThF8", "space_group": "Pmmm", "property": "refractive index and optical absorption", "method": {"name": "r²SCAN by independent particles, moved to HSE06's gap, without excitons, local fields, phonons or spin–orbit coupling", "program": "dft", "known_error": "We have no test on magnets, and in our tests on 54 other crystals with direct gaps over 1.2 eV, it missed the refractive index measured below the gap by 3% on average."}, "notes": ["In a magnet one shift for all transitions is crude, and those within an ion's own shell, which colour many such crystals, are missing.", "Spin–orbit coupling, which is left out, narrows the band gap by an estimated 0.06 eV, and may move the onsets by as much.", "The onsets share the error of HSE06's gap. We have no test on such magnets, and in our tests on 44 magnetic insulators of 3d metals HSE06 missed the measured gap by 0.7 eV on average.", "Coordinates of k are in the reciprocal axes of the conventional cell.", "The remaining notes are on the crystal's structure and ground state.", "Where the moments lie on non-metals, the gap in r²SCAN can be far narrower than a hybrid functional's.", "r²SCAN can choose the wrong magnetic order, or give one to a crystal that really has none."], "caution": "The crystal's structure or ground state is in some doubt; see the notes after the results.", "values": {"refractive_index_at_long_wavelengths": 1.46, "electronic_permittivity": 2.12, "refractive_index_at_589_nm": 1.47, "refractive_index_at_589_nm_by_polarisation": {"along a": 1.42, "along b": 1.55, "along c": 1.43}, "birefringence_at_long_wavelengths": 0.119, "birefringence_at_589_nm": 0.138, "abbe_number": 47, "onset_of_direct_absorption_at_1_per_μm_eV": 4.9, "onset_above_band_gap_eV": 0.96, "onset_of_direct_absorption_at_10_per_μm_eV": 5.38, "direct_absorption_at_589_nm_per_μm": 0, "efficiency_of_an_ideal_solar_cell_0.5_μm_thick_by_direct_absorption_percent": 0.0}, "structure": {"cell": {"a": 4.209, "b": 5.941, "c": 7.843}, "sites": [["K", "2q", 0, 0, 0.2388], ["Na", "1f", 0.5, 0.5, 0], ["Th", "1h", 0.5, 0.5, 0.5], ["F", "2m", 0, 0.3351, 0], ["F", "2n", 0, 0.2897, 0.5], ["F", "4v", 0.5, 0.2686, 0.2712]], "relaxed_in": "r²SCAN", "starting_structure": "a calculated one from the Alexandria database"}, "ground_state": {"method": "r²SCAN", "program": "dft", "energy_above_hull_meV_per_atom": 45, "magnetic_order": "ferromagnetic", "kind_of_order_is_decided_in_this_method": false}, "notes_on_the_results": {"notes": ["Every transition is moved up by 1.84 eV, which makes the least direct gap 3.96 eV, as in HSE06. That is also its band gap, to within 0.02 eV.", "The transition across r²SCAN's least direct gap, at the zone-boundary point k = (0.5, 0.5, 0), is forbidden or nearly so: its Kane energy 2|p|²/m is under 0.01 eV. The first transition at that point whose mean Kane energy is 1 eV or more lies 1.48 eV higher.", "Direct absorption that is under 1 per μm, but can still matter in a thick piece, begins at the least direct gap of 3.96 eV.", "Some polarisation reaches 1 per μm at 3.97 eV, and each has done so by 4.63 eV. But they don't all reach it at once until 9.65 eV. By axis, it is first reached at 4.11 eV along a, 4.63 eV along b and 3.97 eV along c.", "Up to 11 eV, the mean ε₂, smoothed by 0.1 eV, has a peak of 3.1 at 5.5 eV.", "The remaining notes are on the crystal's structure and ground state.", "The magnetic order is undecided, since the lowest states are too close to rank with confidence."]}, "run_times": {"this_property": ["HSE06 single point with band energies (12 atoms, 54 k-points, bands at 6 k-points, spin-polarised): 22 s on 16 vCPUs (Intel Xeon).", "r²SCAN single point with independent-particle optics (12 atoms, 240 k-points, 120-point k-mesh for the optics, 101 bands, k·p interpolation between the k-points, spin-polarised): 32 s on 16 vCPUs (Intel Xeon).", "r²SCAN single point with independent-particle optics (12 atoms, 240 k-points, 1 k-point for the optics, 31 empty bands, spin-polarised): 23 s on 16 vCPUs (Intel Xeon).", "Together these used 21 vCPU-minutes."]}}